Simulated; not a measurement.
{"formula": "CuPdS6", "space_group": "P-1", "property": "magnetic ground state among collinear orders", "method": {"name": "r²SCAN+rVV10", "program": "dft", "known_error": "On metals with no moment on V to Ni or in an f shell in our tests, it told rightly whether a magnet has a net moment or is an antiferromagnet in 4 of 7, gave moments to 7 of 18 that have no magnetic order, and made weak magnets' moments several times too large. Its competing phases and elements may have used any of our builds. Put on one zero, their energies agreed within 0.13 meV per atom in nine of ten, but about one magnetic run in fifty ended in another state."}, "notes": ["The moments are spins alone, and a site's is that within a sphere whose radius is about 0.4 of its atom's shortest bond."], "values": {"magnetic_order": "antiferromagnetic", "kind_of_order_is_decided_in_this_method": false, "net_moment_μB_per_formula_unit": 0.0, "site_moments_μB": {"Cu": [0.17, -0.17]}}, "structure": {"cell": {"a": 5.402, "b": 5.404, "c": 6.103, "alpha": 108.88, "beta": 108.96, "gamma": 94.55}, "sites": [["Cu", "1a", 0, 0, 0], ["Pd", "1e", 0.5, 0.5, 0], ["S", "2i", 0.0602, 0.5622, 0.8799], ["S", "2i", 0.3235, 0.0669, 0.6952], ["S", "2i", 0.4244, 0.1771, 0.3001]], "relaxed_in": "r²SCAN+rVV10", "starting_structure": "a calculated one from the Alexandria database"}, "ground_state": {"method": "r²SCAN+rVV10", "program": "dft", "energy_above_hull_meV_per_atom": 83}, "notes_on_the_results": {"notes": ["The magnetic order is undecided, since the lowest states are too close to rank with confidence. The values are for one of them. Spins are opposed in half of the Cu–Cu pairs at 5.40 Å and in none at 6.10 Å. The spins form alternating (010) layers, 5.0 Å apart. Only some starts reach its moments, and DFT often gives such a metal moments that the real one lacks, so this one's may not be real.", "This is the lowest state found from 11 collinear starts. With the two compared states relaxed and with the full k-points, this state lies 2.1 meV per Cu below the state without moments."]}}